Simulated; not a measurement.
{"formula": "NaCuZrSe2S", "space_group": "Cmcm", "property": "electric field gradients and quadrupole couplings", "method": {"name": "r²SCAN", "program": "dft", "known_error": "In our tests on 74 crystals, 83 quadrupole couplings of various elements lay typically 10% from the measured ones, and within 25% four times in five, though small ones can be far off."}, "notes": ["The gradients are for atoms at rest. Vzz is the tensor's principal value of largest size. A coupling is the size of eQVzz/h, for the isotope's tabulated quadrupole moment Q (Stone, IAEA, INDC(NDS)-0833, 2021).", "The remaining notes are on the crystal's structure and ground state.", "r²SCAN puts Cu's and Ag's filled d levels too high, so such a compound's gap is typically 0.6 to 1.1 eV too narrow, and can close."], "structure": {"cell": {"a": 3.807, "b": 13.422, "c": 9.898}, "sites": [["Na", "4c", 0, 0.2611, 0.25], ["Cu", "4c", 0, 0.5288, 0.25], ["Zr", "4a", 0, 0, 0], ["Se", "8f", 0, 0.3634, 0.5566], ["S", "4c", 0, 0.9303, 0.25]], "relaxed_in": "r²SCAN", "starting_structure": "a calculated one from the Open Quantum Materials Database"}, "values": {"sites": {"Na": {"Vzz_1e21_V_per_m2": 0.176, "asymmetry": 0.02, "isotope": "23Na", "quadrupole_coupling_size_MHz": 0.443, "highest_NQR_line_MHz": 0.221}, "Cu": {"Vzz_1e21_V_per_m2": 1.81, "asymmetry": 0.5, "Vzz_axis": "along c", "isotope": "63Cu", "quadrupole_coupling_size_MHz": 9.63, "highest_NQR_line_MHz": 5.01}, "Zr": {"Vzz_1e21_V_per_m2": 2.33, "asymmetry": 0.76, "isotope": "91Zr", "quadrupole_coupling_size_MHz": 9.94, "highest_NQR_line_MHz": 2.74}, "Se": {"Vzz_1e21_V_per_m2": 7.68, "asymmetry": 0.1}, "S": {"Vzz_1e21_V_per_m2": 2.1, "asymmetry": 0.3, "isotope": "33S", "quadrupole_coupling_size_MHz": 3.53, "highest_NQR_line_MHz": 1.79}}}, "ground_state": {"method": "r²SCAN", "program": "dft", "energy_above_hull_meV_per_atom": 6, "magnetic_order": "none"}, "notes_on_the_results": {"notes": ["By Löwdin's projections, Cu's d orbitals hold 9.74 electrons, and dxy + dx²−y² − (dxz + dyz)/2 − dz² is +0.04, with z along the axis of Vzz. These counts move charge from anions to cations, so they compare only between sites with like neighbours, and to about 0.03 electron. A positive imbalance makes Vzz more positive, but uneven p orbitals, which aren't counted, often outweigh it."]}, "run_times": {"this_property": ["r²SCAN single point with electric field gradients (12 atoms, 160 k-points): 27 s on 4 vCPUs (Intel Xeon).", "r²SCAN single point (12 atoms, 160 k-points): 57 s on 4 vCPUs (Intel Xeon).", "Together these used 5.6 vCPU-minutes."]}}